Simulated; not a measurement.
{"formula": "URh6Si4", "space_group": "P-6m2", "property": "Bader charges", "method": {"name": "r²SCAN, with Bader's analysis of the density", "program": "our DFT code", "known_error": "In our tests on over 100 crystals, our DFT code's and VASP's mean charges of an element differed by 0.01 e in the median, and by about 0.3 e at most, in perchlorates, where our DFT code's match a calculation with all the electrons."}, "notes": ["Sites are numbered by element in the order of the structure's list, and are given only where an element's atoms differ by 0.05 e or more.", "A Bader charge is not an oxidation state: in a salt it's usually smaller, and in an alloy it also counts how the atoms share the space.", "Our own script averages the atoms' charges, and gives any maximum of the density on a bond between two like atoms of a non-metal or metalloid to those atoms.", "The values leave out spin–orbit coupling.", "The remaining notes are on the crystal's structure and ground state.", "A partly filled 5f shell has several states in r²SCAN, and a calculation can end in one that is up to 0.1 eV per atom above the lowest, with another gap and another ranking of the magnetic orders. In our tests, r²SCAN's volumes for metals with moments on uranium ran from 4% too small to 7% too large.", "DFT can miss strong correlation in the 5f bands of uranium, so the real states at the Fermi level may be quite different.", "r²SCAN can give a metal moments that are too large, or that the real one lacks, and can choose the wrong order."], "caution": "Some of these results are doubtful; see the notes after them.", "structure": {"cell": {"a": 6.995, "c": 3.754}, "sites": [["U", "1a", 0, 0, 0], ["Rh", "3j", 0.5326, 0.4674, 0], ["Rh", "3k", 0.1973, 0.8027, 0.5], ["Si", "1c", "1/3", "2/3", 0], ["Si", "3k", 0.7982, 0.2018, 0.5]], "relaxed_in": "r²SCAN", "starting_structure": "a calculated one from the Alexandria database"}, "values": {"mean_charges_e": null}, "ground_state": {"method": "r²SCAN", "program": "our DFT code", "energy_above_hull_meV_per_atom": 0, "magnetic_order": "ferromagnetic"}, "notes_on_the_results": {"notes": ["A run for this analysis departs from the ground state's: the energy differs by over 25 meV per atom. So one of the two isn't converged, or they are in different states. For that reason its figures, which follow, don't count as the crystal's values.", "Bader charges, in e, as each element's mean: U +1.69, Rh −0.72 and Si +0.66.", "Where an element's atoms differ, their charges by site are: Rh1 −0.69, Rh2 −0.75, Si1 +0.86 and Si2 +0.59.", "The atoms' regions have mean volumes, in Å³, of: U 19.1, Rh 16.2 and Si 10.7.", "The remaining notes are on the crystal's structure and ground state.", "The ground state's moments on uranium are the spins alone, without the orbital moments that spin–orbit coupling brings. The real moments on uranium, and their order, may be quite different, and in many such metals they vanish."]}, "run_times": {"this_property": ["Our DFT code, r²SCAN single point with Bader charges (11 atoms, 768 k-points, spin-polarised): 85 s on 16 vCPUs (Intel Xeon)."]}}